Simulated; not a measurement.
{"formula": "Nb2NiIr", "space_group": "P4/mmm", "property": "orbital make-up of the electronic states", "method": {"name": "r²SCAN, with Löwdin's projections of the states", "program": "our DFT code", "known_error": "In our tests on 61 crystals, our DFT code and VASP agreed within 0.05 eV on a centre and 1 point on a share nine times in ten, but another choice of orbitals often changes a share by 10 to 60% of itself, and typically moves a centre by 0.1 eV, or by 0.3 for an early metal's d and 0.7 for a metal's p."}, "notes": ["Our DFT code projects the states on free atoms' orbitals, made orthogonal by Löwdin's method, and our own script averages over energy, so counts and shares are approximate.", "A shell's centre is the mean energy of the middle 80% of its filled states, over all its element's atoms, and its marks are the means around their 10% and 90% points. Its count includes its share of the bonds, so a formally empty shell has one too.", "Energies are from the Fermi level, and states are counted down to −12 eV, or −17 for Nb 4d. A shell may have gaps between its marks, so its centre is a mean and needn't be a level. Weight in a distant band can pull a mark far out, and the centre too.", "Densities of states are of both spins, and are converged to about 5%, except beside narrow peaks and in dips. Those at the Fermi level are averaged over about 0.1 eV, so beside a steep edge they take in its tail.", "The rest of the states lies in shells that aren't named, such as most elements' outer s, or in no orbital, as between the atoms. Most metals' empty p shells aren't projected on, so their neighbours' counts and shares take in part of that weight.", "These states are calculated without spin–orbit coupling, which would split Ir 5d."], "structure": {"cell": {"a": 3.922, "c": 3.892}, "sites": [["Nb", "2e", 0, 0.5, 0.5], ["Ni", "1a", 0, 0, 0], ["Ir", "1c", 0.5, 0.5, 0]], "relaxed_in": "r²SCAN", "starting_structure": "a calculated one from the Alexandria database"}, "values": {"filled_shells": {"Nb 4d": {"electrons_per_atom": 4.3, "centre_eV": -2.57, "lower_mark_eV": -5.1, "upper_mark_eV": -0.5}, "Ni 3d": {"electrons_per_atom": 8.8, "centre_eV": -2.01, "lower_mark_eV": -3.7, "upper_mark_eV": -0.9}, "Ir 5d": {"electrons_per_atom": 7.9, "centre_eV": -3.41, "lower_mark_eV": -4.9, "upper_mark_eV": -1.3}}, "states_at_the_fermi_level_per_eV_per_atom": 0.76, "mean_states_per_eV_per_atom_in_ranges_from_the_fermi_level": {"−1.5 to 0 eV": 1.15, "−0.3 to 0 eV": 0.78, "0 to 0.3 eV": 0.69, "0 to 1.5 eV": 0.68}, "shares_at_the_fermi_level_percent": {"Nb 4d": 60, "Ni 3d": 16, "Ir 5d": 12, "the rest": 11}, "states_at_the_fermi_level_per_eV_per_atom_of_its_element": {"Nb 4d": 0.92, "Ni 3d": 0.5, "Ir 5d": 0.38}}, "ground_state": {"method": "r²SCAN", "program": "our DFT code", "energy_above_hull_meV_per_atom": 79, "magnetic_order": "none"}, "notes_on_the_results": {"notes": ["Within 1.5 eV of the Fermi level the density of states, per eV and atom and averaged over about 0.1 eV, is highest (1.54) at −1.20 eV. It stays above half of that from −2.78 to −0.03 eV, which reaches beyond those 1.5 eV. Within 1.5 eV of the Fermi level it is lowest (0.49) at +0.85 eV."]}, "run_times": {"this_property": ["Our DFT code, r²SCAN single point with density of states (4 atoms, 9×9×9 k-mesh, 17×17×17 k-mesh for the density of states): 26 s on 4 vCPUs (AMD EPYC)."]}}